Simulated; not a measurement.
{"formula": "AgCuS", "space_group": "Cmcm", "property": "Seebeck coefficient against doping and temperature", "of": {"carriers": "holes"}, "method": {"name": "Boltzmann equation at a constant relaxation time, on HSE06's bands with spin–orbit coupling, as our own script fitted them to its levels and r²SCAN's", "program": "The DFT code and BoltzTraP2 26.3.1", "known_error": "In our tests on 16 doped crystals with gaps under 1 eV in r²SCAN, it missed 66 measured coefficients by 20 μV/K in the median, and nine in ten by under 70. Our checks add no k-points between the lines that a note describes, so a value can occasionally be off by several times what they show, above all where many bands cross near an edge, as in a supercell."}, "notes": ["Each mass is that of one parabolic band with as many holes and the same conductivity or Seebeck coefficient. Those are of the holes alone, and count the undoped crystal's own among them.", "The values without an axis are for grains of all orientations side by side.", "While one sign of carrier conducts, the coefficient depends on how the relaxation time changes with energy, and not on its length. The second set of values has scattering in proportion to the density of states, which in doped crystals missed measurements by more, nearly always falling short, and sometimes had the wrong sign.", "Doping only moves the Fermi level in the static crystal's bands, which is crude at 10²¹ per cm³. Phonon drag and polarons are left out, and whether the crystal can be so doped or so heated isn't calculated.", "The remaining notes are on the crystal's structure and ground state.", "r²SCAN puts Cu's and Ag's filled d levels too high, so such a compound's gap is typically 0.6 to 1.1 eV too narrow, and can close."], "caution": "Some of these results are doubtful; see the notes after them.", "structure": {"cell": {"a": 3.93, "b": 6.766, "c": 8.273}, "sites": [["Ag", "4a", 0, 0, 0], ["Cu", "4c", 0, 0.4709, 0.25], ["S", "4c", 0, 0.8071, 0.25]], "relaxed_in": "r²SCAN", "starting_structure": "a measured one from the Crystallography Open Database"}, "values": {"net_doping_per_cm3": [1e+18, 1e+19, 1e+20, 1e+21], "seebeck_coefficient_microvolt_per_K": {"300 K": [448, 254, 94, 48], "600 K": [549, 353, 176, 86], "900 K": [588, 428, 244, 116]}, "seebeck_coefficient_with_scattering_by_density_of_states_microvolt_per_K": {"300 K": [399, 207, 54, 23], "600 K": [485, 289, 111, 36], "900 K": [515, 345, 160, 56]}, "seebeck_coefficient_by_axis_microvolt_per_K": {"a": {"300 K": [444, 250, 89, 41], "600 K": [539, 343, 164, 74], "900 K": [588, 411, 227, 104]}, "b": {"300 K": [457, 264, 108, 60], "600 K": [575, 380, 205, 103], "900 K": [630, 466, 282, 135]}, "c": {"300 K": [454, 260, 96, 34], "600 K": [543, 346, 162, 58], "900 K": [439, 400, 213, 80]}}, "conductivity_over_relaxation_time_1e18_per_ohm_m_s": {"300 K": [0.053, 0.52, 4.6, 38], "600 K": [0.047, 0.46, 4.3, 38], "900 K": [0.045, 0.43, 4.1, 38]}, "conductivity_over_relaxation_time_by_axis_1e18_per_ohm_m_s": {"a": {"300 K": [0.11, 1.1, 9.1, 59], "600 K": [0.092, 0.91, 8.2, 59], "900 K": [0.082, 0.79, 7.4, 58]}, "b": {"300 K": [0.036, 0.36, 3.5, 49], "600 K": [0.037, 0.37, 3.7, 49], "900 K": [0.041, 0.39, 4.0, 50]}, "c": {"300 K": [0.013, 0.13, 1.2, 6.4], "600 K": [0.012, 0.12, 1.1, 6.2], "900 K": [0.011, 0.099, 0.93, 5.9]}}, "undoped_seebeck_coefficient_microvolt_per_K": {"600 K": null, "900 K": null}, "undoped_seebeck_coefficient_with_scattering_by_density_of_states_microvolt_per_K": {"600 K": null, "900 K": null}, "undoped_seebeck_coefficient_by_axis_microvolt_per_K": {"a": {"600 K": 374, "900 K": 97}, "b": {"600 K": null, "900 K": null}, "c": {"600 K": -782, "900 K": -615}}, "undoped_conductivity_over_relaxation_time_1e18_per_ohm_m_s": {"600 K": 0.00022, "900 K": 0.013}, "undoped_conductivity_over_relaxation_time_by_axis_1e18_per_ohm_m_s": {"a": {"600 K": 0.0003, "900 K": 0.018}, "b": {"600 K": null, "900 K": 0.011}, "c": {"600 K": 0.00018, "900 K": 0.0099}}, "undoped_carriers_of_each_sign_per_cm3": {"600 K": 2200000000000000.0, "900 K": 1.3e+17}, "fermi_level_below_the_valence_band_top_eV": {"300 K": [-0.07, -0.01, 0.1, 0.36], "600 K": [-0.2, -0.08, 0.07, 0.35], "900 K": [-0.35, -0.18, 0.02, 0.33]}, "conductivity_mass_in_electron_masses": {"300 K": [0.54, 0.54, 0.61, 0.74], "600 K": [0.6, 0.61, 0.65, 0.74], "900 K": [0.66, 0.66, 0.68, 0.74]}, "seebeck_mass_in_electron_masses": {"300 K": [0.7, 0.7, 0.72, 1.6], "600 K": [0.77, 0.78, 0.84, 1.5], "900 K": [0.92, 0.93, 1.0, 1.4]}, "highest_power_factor_over_relaxation_time_1e10_W_per_m_K2_s": {"300 K": 8.9, "600 K": 28, "900 K": 51}, "doping_at_that_power_factor_per_cm3": {"300 K": 1e+21, "600 K": 1e+21, "900 K": 1e+21}, "seebeck_coefficient_at_that_power_factor_microvolt_per_K": {"300 K": 48, "600 K": 86, "900 K": 116}, "with_a_coefficient_of_at_least_100_microvolt_per_K": {"highest_power_factor_over_relaxation_time_1e10_W_per_m_K2_s": {"300 K": 4.4, "600 K": 24}, "doping_at_that_power_factor_per_cm3": {"300 K": 5e+19, "600 K": 6e+20}, "seebeck_coefficient_at_that_power_factor_microvolt_per_K": {"300 K": 139, "600 K": 101}}, "gap_of_these_bands_eV": 1.03}, "ground_state": {"method": "r²SCAN", "program": "dft", "energy_above_hull_meV_per_atom": 17, "magnetic_order": "none"}, "notes_on_the_results": {"notes": ["The bands are r²SCAN's, corrected by a fit to HSE06's own levels at 80 k-points. Near the edges the fit misses a point that is left out of it by about 9 meV, on average.", "The bands have a gap of 1.03 eV.", "Within 0.3 eV of their top, the valence bands have maxima at Γ (one valley).", "The sums count the calculated bands' states within 1.2 eV of the band edges, with BoltzTraP2's limit on the Fermi function's argument (fd._FD_XMAX) set to 60. For the second set, our script finds the mean squared velocity at each energy in bins of 0.005 meV, on up to eight randomly shifted k-meshes.", "BoltzTraP2 interpolated the bands from 875 k-points that symmetry leaves distinct, and misses further points near the edges by about 1 meV. The crystal's lattice planes lie up to 8.3 Å apart, so each k-point near a band edge was put on a line of 12 across the zone, at right angles to those planes. As a check, the sums were repeated with lines of half as many, and with a Fourier series that is smoother from one line to the next, each time with other random shifts. That changes the given tables of Seebeck coefficients and conductivities by 4% or less, with a coefficient's size taken as at least 86 μV/K and at most 500. Any that it changes by over 5%, or doesn't give, is null, as is an axis's coefficient wherever its conductivity is. So is any mass or power factor that rests on one, or itself changes by over 10%, or whose best doping isn't settled.", "The undoped crystal's own electrons and holes change the coefficient by 10 μV/K or more up to 10¹⁸ per cm³ at 900 K, and the second set's often at heavier doping and lower temperature too. Those values hang on the gap, and on giving electrons and holes the same relaxation time.", "The undoped values hang on the gap, and the coefficient above all on the assumption that electrons and holes have the same relaxation time. At 600 K they hold only for a perfect crystal, since a real one's defects can outnumber so few carriers. At 300 K so few carriers cross the gap that they aren't given.", "The highest power factor is sought among the dopings of 10¹⁷ to 10²¹ per cm³ that give the coefficient the carriers' own sign, and leave the Fermi level within 0.5 eV of the gap. At 300, 600 and 900 K it is still rising at one of those limits. At 300 and 600 K its coefficient is under 100 μV/K in size, so the carriers' own conduction of heat would leave a poor thermoelectric."]}, "run_times": {"this_property": ["r²SCAN+SOC single point with band energies, 5 runs (6 atoms, 192 k-points): from 11 s (bands at 97 k-points) to 20 s (bands at 127 k-points) on 16 vCPUs (AMD EPYC), summing to 73 s.", "r²SCAN+SOC single point with band energies, 2 runs (6 atoms, 192 k-points): 16 s (bands at 12 k-points) and 18 s (bands at 4 k-points) on 4 vCPUs (AMD EPYC).", "Gaussian-process model of a hybrid's correction to the bands, 4 runs: 1 s each on 4 vCPUs (AMD EPYC), summing to 4 s.", "HSE06+SOC single point with band energies, 3 runs (6 atoms, 30 k-points, light settings): from 31 s (bands at 20 k-points) to 43 s (bands at 28 k-points) on 16 vCPUs (AMD EPYC), summing to 1.8 min.", "r²SCAN+SOC single point with band energies, 3 runs (6 atoms, 192 k-points): from 14 s (bands at 166 k-points) to 14 s (bands at 165 k-points) on 16 vCPUs (Intel Xeon), summing to 42 s.", "BoltzTraP2, band interpolation and Boltzmann transport, 3 runs (6 atoms, 6 bands): from 9 s (696 irreducible k-points) to 13 s (875 irreducible k-points) on 4 vCPUs (AMD EPYC), summing to 32 s.", "BoltzTraP2, band interpolation and search for valleys (6 atoms, 6 bands, 385 irreducible k-points): 4 s on 4 vCPUs (AMD EPYC).", "Together these used 64 vCPU-minutes."]}}